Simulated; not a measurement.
{"material": "HfSi₂ on AlGaSb₂(110)", "family": "semiconductors under one contact", "design": {"semiconductor": "AlGaSb2", "face": "(110)", "contact": "HfSi2"}, "name": "HfSi₂ on AlGaSb₂(110)", "semiconductor": "AlGaSb2", "semiconductor_face": "(110)", "contact": "HfSi2", "contact_structure": "C49", "contact_space_group": "Cmcm", "spin": "none, so any magnetic order is left out", "terminating_element": null, "segregated_element": null, "method": "Periodic cells of alternating semiconductor and contact, each with two interfaces and its own orientation of the contact, which takes the strain. The learned potential PET-MAD chose each cell's endings and arrangement. Our DFT code then relaxed all but the semiconductor's middle in r²SCAN (PAW, 480 eV). A barrier joins r²SCAN's Fermi level to the bulk's HSE06 band edges through the electrostatic potential in that middle, with spin–orbit coupling in the valence edge. It and the interface energy are means of the cell's two interfaces. The interface energy is against the bulk semiconductor and the strained contact, whose strain energy is the learned potential's, at the chemical potentials given, which are in the middle of any range that is left free, and against the pure element for any added atoms. That with no reservoir has each cell at the potentials that favour it least, of those that the two crystals allow with the difference between the two mixed elements held as given. A relaxation has settled once its forces are under 0.12 eV/Å and the next step promises under 0.03 eV, or once they are under 0.35 eV/Å and two steps have gained under 0.03 eV.", "check_against_measurements": {"summary": "The calculated electron barriers were compared with 84 published values, for cleanly laid metals and a few silicides on 16 semiconductors, and their difference between two semiconductors under one contact was 0.42 eV off (root mean square), or 0.38 eV without two partly finished cases. Diamond, SiC, GaN and ZnO were then set aside, as their barriers had been 0.6 to 1.2 eV off in separate checks of changing the contact, and on the other eleven it was 0.30 eV off, against 0.58 eV for predicting none, with barriers that were 0.16 eV too low on average, and nearly 0.4 eV on ZnS, ZnTe and CdTe. The difference between two contacts on one III–V crystal was worse than predicting none, and so was that between two nitrides or other such compounds on Si or Ge. On Ge, counting a later comparison, six of the seven contacts that were calculated under 0.35 eV measure 0.49 to 0.60. The ordered alloys, InAs, GaSb, AlSb, AlP, BP, BAs, BeTe, CdSe, the polar faces of CdS, compound contacts on any of these but Si and Ge, hole barriers, interface energies and the effect of changing the face are unchecked.", "properties": {"electron barrier": {"bar": "missed, with an error in a change of 0.42 eV, against a bar of 0.40 and 1.50 for predicting no change, once two partly finished cases are counted", "least_change_taken_as_resolved": "0.45 eV"}}, "failed": {"a barrier's change between two contacts on one III–V crystal": "an error in a change of 0.22 eV, against a bar of 0.40 and 0.17 for predicting no change", "a barrier's change between two nitrides or other such compounds on Si or Ge": "an error in a change of 0.36 eV, against a bar of 0.40 and 0.26 for predicting no change"}}, "notes": ["every interface is clean and at 0 K; the search lets the outer 3 to 4 Å of each crystal mix, which for a reactive metal can take up most or all of the contact, as that may be only 11 Å thick", "the search is short and can miss the lowest arrangement, and the barriers have no image lowering or band bending", "the k-mesh is shifted to leave out the zone's centre, so states at a band's very edge aren't sampled; a negative barrier means that the Fermi level lies in the band, and its size is rough", "VASP supplied the band edges' small steps from the k-mesh to the true extrema, and the spin–orbit shift", "the two mixed elements' chemical potentials differ as the energies of formation of AlSb and GaSb do, or as nearly as the contact allows", "AlGaSb₂ is an ordered crystal, which stands for the alloy with equal parts", "a parent compound's calculated gap is 0.2 to 0.4 eV too narrow, so this crystal's is probably narrower than the real alloy's"], "electron_barrier_eV": 0.39, "hole_barrier_eV": 0.45, "hse06_band_gap_eV": 0.85, "interface_energy_J_per_m2": 0.79, "interface_energy_with_no_reservoir_J_per_m2": 1.31, "values_are": "means over the cells", "cells_without_a_result": 0, "barrier_standard_error_eV": 0.08, "barrier_standard_error_is": "from the 0.14 eV by which such a contact's cells usually scatter", "chemical_potentials_against_the_elements_eV": {"Al": -0.3, "Ga": -0.23, "Sb": -0.23, "Hf": -0.84, "Si": -0.42}, "cells": [{"contact_face": "(010)", "contact_strains_percent": [3.1, -2.4], "area_angstrom2": 80.4, "formula": "Al18Ga23Hf36Sb39Si60", "electron_barrier_eV": 0.38, "hole_barrier_eV": 0.47, "interface_energy_J_per_m2": 0.73, "k_mesh": [4, 4, 1], "largest_force_eV_per_angstrom": 0.054, "relaxation_settled": true, "thickest_mixed_layer_angstrom": 0.0, "contact_atoms": 96, "contact_atoms_over_3.6_angstrom_from_the_semiconductors": 74, "structure_from_the_learned_potential": {"lattice_angstrom": [[4.358, 6.152, 0.0], [-8.716, 6.152, 0.0], [5.778, -0.992, 48.256]], "species": ["Hf", "Hf", "Hf", "Hf", "Hf", "Hf", "Si", "Si", "Si", "Si", "Si", "Si", "Si", "Si", "Si", "Si", "Si", "Si", "Hf", "Hf", "Hf", "Hf", "Hf", "Hf", "Sb", "Ga", "Ga", "Ga", "Ga", "Sb", "Sb", "Sb", "Al", "Sb", "Al", "Sb", "Al", "Sb", "Ga", "Sb", "Ga", "Sb", "Ga", "Sb", "Al", "Sb", "Al", "Sb", "Al", "Ga", "Sb", "Ga", "Sb", "Ga", "Sb", "Sb", "Al", "Sb", "Al", "Sb", "Al", "Ga", "Sb", "Ga", "Sb", "Ga", "Sb", "Sb", "Al", "Sb", "Al", "Sb", "Al", "Ga", "Sb", "Ga", "Sb", "Ga", "Sb", "Sb", "Al", "Al", "Sb", "Al", "Sb", "Ga", "Sb", "Sb", "Ga", "Ga", "Sb", "Al", "Sb", "Sb", "Al", "Al", "Sb", "Sb", "Sb", "Ga", "Ga", "Ga", "Ga", "Sb", "Hf", "Hf", "Hf", "Hf", "Hf", "Hf", "Si", "Si", "Si", "Si", "Si", "Si", "Si", "Si", "Si", "Si", "Si", "Si", "Hf", "Hf", "Hf", "Hf", "Hf", "Hf", "Si", "Si", "Si", "Si", "Si", "Si", "Si", "Si", "Si", "Si", "Si", "Si", "Hf", "Hf", "Hf", "Hf", "Hf", "Hf", "Si", "Si", "Si", "Si", "Si", "Si", "Si", "Si", "Si", "Si", "Si", "Si", "Hf", "Hf", "Hf", "Hf", "Hf", "Hf", "Si", "Si", "Si", "Si", "Si", "Si", "Si", "Si", "Si", "Si", "Si", "Si"], "cartesian_positions_angstrom": [[-3.255, 6.533, -17.355], [-1.093, 9.592, -17.349], [1.839, 7.596, -17.325], [-3.945, 11.682, -17.318], [-0.395, 4.448, -17.32], [-6.184, 8.52, -17.317], [-0.69, 7.022, -16.679], [-3.67, 9.111, -16.62], [2.196, 4.976, -16.6], [0.002, 1.922, -16.524], [-2.993, 4.022, -16.379], [-5.692, 5.937, -16.36], [-2.168, 8.056, -15.196], [0.728, 6.013, -15.038], [-5.095, 10.115, -14.957], [-7.261, 7.025, -14.961], [-1.446, 2.956, -14.912], [-4.365, 4.983, -14.326], [3.251, 6.526, -14.432], [1.101, 3.457, -14.417], [-1.789, 5.566, -14.358], [-2.572, 10.563, -14.342], [0.32, 8.518, -14.319], [-4.672, 7.592, -14.301], [-2.265, 8.126, -12.442], [0.058, 5.496, -12.268], [-2.785, 4.108, -12.266], [-5.61, 5.669, -12.16], [-8.256, 5.95, -12.158], [-6.64, 8.236, -12.005], [1.959, 7.459, -11.95], [-4.434, 4.623, -9.902], [-2.213, 9.139, -9.892], [-4.274, 10.847, -9.802], [-2.14, 3.026, -9.826], [-0.02, 4.619, -9.714], [2.241, 3.238, -9.663], [-2.184, 7.694, -7.653], [-4.344, 6.153, -7.642], [-6.504, 7.699, -7.62], [-8.686, 6.18, -7.615], [2.16, 7.677, -7.621], [-0.028, 6.171, -7.592], [-4.358, 4.62, -5.448], [-2.179, 9.228, -5.448], [-4.358, 10.772, -5.448], [2.179, 3.076, -5.448], [0.0, 4.62, -5.448], [-2.179, 3.076, -5.448], [-4.358, 6.152, -3.269], [-2.179, 7.684, -3.269], [4.358, 6.152, -3.269], [-6.537, 7.684, -3.269], [0.0, 6.152, -3.269], [2.179, 7.684, -3.269], [-4.358, 4.62, -1.09], [-2.179, 9.228, -1.09], [-4.358, 10.772, -1.09], [2.179, 3.076, -1.09], [0.0, 4.62, -1.09], [-2.179, 3.076, -1.09], [-4.358, 6.152, 1.09], [-2.179, 7.684, 1.09], [4.358, 6.152, 1.09], [-6.537, 7.684, 1.09], [0.0, 6.152, 1.09], [2.179, 7.684, 1.09], [-4.358, 4.62, 3.269], [-2.179, 9.228, 3.269], [-4.358, 10.772, 3.269], [2.179, 3.076, 3.269], [0.0, 4.62, 3.269], [-2.179, 3.076, 3.269], [-4.358, 6.152, 5.448], [-2.179, 7.684, 5.448], [4.358, 6.152, 5.448], [-6.537, 7.684, 5.448], [0.0, 6.152, 5.448], [2.179, 7.684, 5.448], [-4.365, 10.744, 7.604], [-2.163, 9.232, 7.606], [-6.548, 9.216, 7.621], [-4.358, 4.633, 7.632], [-2.2, 3.07, 7.634], [-0.008, 4.598, 7.647], [4.311, 6.152, 9.749], [-2.147, 7.696, 9.78], [-6.577, 7.658, 9.79], [-4.336, 6.187, 9.802], [0.004, 6.145, 9.828], [2.162, 7.687, 9.839], [-2.124, 9.38, 11.823], [-4.401, 10.721, 11.853], [-4.29, 4.698, 11.985], [-6.529, 9.147, 12.0], [-2.226, 2.993, 12.075], [-0.085, 4.622, 12.087], [-6.84, 7.444, 14.129], [-2.326, 8.26, 14.18], [-3.94, 5.977, 14.331], [-1.276, 5.679, 14.339], [-4.249, 11.449, 14.441], [1.573, 4.111, 14.445], [-2.289, 1.998, 14.627], [-0.359, 7.624, 16.478], [0.28, 2.4, 16.503], [-2.613, 4.444, 16.522], [2.529, 5.597, 16.532], [-3.297, 9.637, 16.6], [-5.501, 6.56, 16.614], [-0.044, 5.015, 16.523], [-5.844, 9.139, 17.096], [-2.942, 7.053, 17.141], [-5.136, 3.996, 17.134], [-8.027, 6.045, 17.196], [-2.214, 1.938, 17.368], [-1.373, 5.968, 18.544], [1.328, 4.055, 18.562], [-4.394, 8.102, 18.708], [-6.561, 5.009, 18.772], [-3.709, 2.991, 18.799], [-0.727, 0.9, 18.839], [-1.863, 8.553, 19.499], [-4.79, 10.633, 19.502], [-3.984, 5.56, 19.501], [-6.918, 7.627, 19.506], [-1.131, 3.47, 19.53], [1.065, 6.566, 19.535], [-2.928, 7.064, 21.592], [-5.115, 3.993, 21.572], [-5.843, 9.122, 21.594], [-8.014, 6.043, 21.575], [-0.028, 5.018, 21.606], [-2.209, 1.943, 21.598], [-2.569, 4.514, 21.627], [-0.397, 7.578, 21.626], [-5.472, 6.559, 21.61], [-3.298, 9.631, 21.61], [0.34, 2.462, 21.627], [2.512, 5.526, 21.629], [-1.482, 6.043, 23.721], [-3.665, 2.969, 23.707], [-4.386, 8.093, 23.708], [-6.565, 5.016, 23.698], [1.425, 3.991, 23.722], [-0.752, 0.914, 23.705], [-4.027, 5.53, 24.428], [-1.845, 8.609, 24.428], [-6.928, 7.577, 24.428], [-4.746, 10.658, 24.428], [-1.122, 3.477, 24.43], [1.062, 6.559, 24.43], [-2.573, 4.505, 26.011], [-0.391, 7.584, 26.011], [-5.474, 6.552, 26.011], [-3.292, 9.632, 26.01], [0.334, 2.45, 26.008], [2.519, 5.533, 26.009], [-5.112, 3.991, 26.742], [-2.933, 7.068, 26.73], [-8.014, 6.04, 26.736], [-5.837, 9.118, 26.715], [-2.21, 1.944, 26.732], [-0.028, 5.018, 26.717], [-4.015, 5.533, 28.826], [-1.843, 8.603, 28.827], [-6.921, 7.588, 28.809], [-4.749, 10.651, 28.808], [-1.114, 3.489, 28.809], [1.057, 6.552, 28.81], [-3.658, 2.97, 28.866], [-1.472, 6.042, 28.844], [-6.557, 5.02, 28.862], [-4.387, 8.099, 28.842], [-0.754, 0.921, 28.839], [1.429, 3.995, 28.831]]}, "structure_relaxed_in_r2scan": {"lattice_angstrom": [[4.358, 6.152, 0.0], [-8.716, 6.152, 0.0], [5.775, -1.024, 48.417]], "species": ["Hf", "Hf", "Hf", "Hf", "Hf", "Hf", "Si", "Si", "Si", "Si", "Si", "Si", "Si", "Si", "Si", "Si", "Si", "Si", "Hf", "Hf", "Hf", "Hf", "Hf", "Hf", "Sb", "Ga", "Ga", "Ga", "Ga", "Sb", "Sb", "Sb", "Al", "Sb", "Al", "Sb", "Al", "Sb", "Ga", "Sb", "Ga", "Sb", "Ga", "Sb", "Al", "Sb", "Al", "Sb", "Al", "Ga", "Sb", "Ga", "Sb", "Ga", "Sb", "Sb", "Al", "Sb", "Al", "Sb", "Al", "Ga", "Sb", "Ga", "Sb", "Ga", "Sb", "Sb", "Al", "Sb", "Al", "Sb", "Al", "Ga", "Sb", "Ga", "Sb", "Ga", "Sb", "Sb", "Al", "Al", "Sb", "Al", "Sb", "Ga", "Sb", "Sb", "Ga", "Ga", "Sb", "Al", "Sb", "Sb", "Al", "Al", "Sb", "Sb", "Sb", "Ga", "Ga", "Ga", "Ga", "Sb", "Hf", "Hf", "Hf", "Hf", "Hf", "Hf", "Si", "Si", "Si", "Si", "Si", "Si", "Si", "Si", "Si", "Si", "Si", "Si", "Hf", "Hf", "Hf", "Hf", "Hf", "Hf", "Si", "Si", "Si", "Si", "Si", "Si", "Si", "Si", "Si", "Si", "Si", "Si", "Hf", "Hf", "Hf", "Hf", "Hf", "Hf", "Si", "Si", "Si", "Si", "Si", "Si", "Si", "Si", "Si", "Si", "Si", "Si", "Hf", "Hf", "Hf", "Hf", "Hf", "Hf", "Si", "Si", "Si", "Si", "Si", "Si", "Si", "Si", "Si", "Si", "Si", "Si"], "cartesian_positions_angstrom": [[-3.233, 6.581, -17.409], [-1.086, 9.615, -17.396], [1.84, 7.631, -17.337], [-3.95, 11.706, -17.35], [-0.386, 4.496, -17.347], [-6.164, 8.57, -17.357], [-0.665, 7.053, -16.631], [-3.664, 9.148, -16.652], [2.188, 5.026, -16.628], [0.016, 1.956, -16.555], [-3.015, 4.092, -16.377], [-5.638, 5.939, -16.36], [-2.185, 8.107, -15.208], [0.752, 6.031, -14.937], [-5.085, 10.162, -14.998], [-7.237, 7.049, -15.015], [-1.454, 3.004, -14.941], [-4.347, 5.023, -14.218], [3.287, 6.566, -14.381], [1.128, 3.472, -14.41], [-1.8, 5.621, -14.356], [-2.551, 10.602, -14.338], [0.307, 8.565, -14.32], [-4.678, 7.616, -14.297], [-2.27, 8.169, -12.466], [0.166, 5.084, -12.264], [-2.639, 4.025, -12.309], [-5.66, 5.773, -12.145], [-8.257, 5.914, -12.145], [-6.661, 8.305, -12.007], [1.792, 7.41, -11.946], [-4.423, 4.662, -9.953], [-2.207, 9.186, -9.888], [-4.304, 10.86, -9.782], [-2.19, 2.954, -9.823], [-0.046, 4.533, -9.652], [2.241, 3.199, -9.615], [-2.186, 7.698, -7.662], [-4.326, 6.129, -7.651], [-6.488, 7.662, -7.586], [-8.681, 6.177, -7.602], [2.158, 7.655, -7.597], [-0.035, 6.172, -7.59], [-4.358, 4.62, -5.448], [-2.179, 9.228, -5.448], [-4.358, 10.772, -5.448], [2.179, 3.076, -5.448], [0.0, 4.62, -5.448], [-2.179, 3.076, -5.448], [-4.358, 6.152, -3.269], [-2.179, 7.684, -3.269], [4.358, 6.152, -3.269], [-6.537, 7.684, -3.269], [0.0, 6.152, -3.269], [2.179, 7.684, -3.269], [-4.358, 4.62, -1.09], [-2.179, 9.228, -1.09], [-4.358, 10.772, -1.09], [2.179, 3.076, -1.09], [0.0, 4.62, -1.09], [-2.179, 3.076, -1.09], [-4.358, 6.152, 1.09], [-2.179, 7.684, 1.09], [4.358, 6.152, 1.09], [-6.537, 7.684, 1.09], [0.0, 6.152, 1.09], [2.179, 7.684, 1.09], [-4.358, 4.62, 3.269], [-2.179, 9.228, 3.269], [-4.358, 10.772, 3.269], [2.179, 3.076, 3.269], [0.0, 4.62, 3.269], [-2.179, 3.076, 3.269], [-4.358, 6.152, 5.448], [-2.179, 7.684, 5.448], [4.358, 6.152, 5.448], [-6.537, 7.684, 5.448], [0.0, 6.152, 5.448], [2.179, 7.684, 5.448], [-4.372, 10.76, 7.601], [-2.17, 9.241, 7.599], [-6.553, 9.225, 7.613], [-4.36, 4.638, 7.616], [-2.2, 3.071, 7.642], [-0.009, 4.61, 7.644], [4.311, 6.16, 9.744], [-2.138, 7.675, 9.743], [-6.575, 7.654, 9.76], [-4.332, 6.192, 9.77], [0.015, 6.131, 9.833], [2.16, 7.688, 9.84], [-2.135, 9.357, 11.774], [-4.426, 10.684, 11.813], [-4.32, 4.712, 11.942], [-6.569, 9.104, 11.983], [-2.227, 3.035, 12.056], [-0.088, 4.663, 12.126], [-6.955, 7.416, 14.104], [-2.324, 8.307, 14.162], [-3.932, 5.924, 14.304], [-1.337, 5.773, 14.311], [-4.219, 11.252, 14.424], [1.684, 4.033, 14.463], [-2.302, 2.014, 14.626], [-0.353, 7.619, 16.454], [0.275, 2.414, 16.475], [-2.584, 4.452, 16.495], [2.524, 5.622, 16.509], [-3.261, 9.627, 16.563], [-5.467, 6.565, 16.538], [-0.023, 5.025, 16.388], [-5.846, 9.158, 17.09], [-2.914, 7.052, 17.164], [-5.118, 4.011, 17.149], [-8.001, 6.033, 17.092], [-2.217, 1.957, 17.362], [-1.319, 5.945, 18.515], [1.312, 4.092, 18.529], [-4.377, 8.11, 18.707], [-6.562, 5.028, 18.779], [-3.698, 2.997, 18.806], [-0.7, 0.903, 18.786], [-1.842, 8.574, 19.507], [-4.777, 10.651, 19.496], [-3.984, 5.556, 19.499], [-6.912, 7.632, 19.486], [-1.12, 3.467, 19.544], [1.089, 6.581, 19.556], [-2.913, 7.066, 21.603], [-5.103, 3.998, 21.604], [-5.836, 9.13, 21.599], [-8.012, 6.053, 21.598], [-0.015, 5.023, 21.613], [-2.196, 1.949, 21.619], [-2.564, 4.523, 21.634], [-0.391, 7.587, 21.639], [-5.466, 6.561, 21.613], [-3.291, 9.64, 21.617], [0.359, 2.465, 21.635], [2.529, 5.524, 21.637], [-1.473, 6.051, 23.753], [-3.657, 2.98, 23.745], [-4.378, 8.102, 23.735], [-6.557, 5.026, 23.728], [1.438, 3.995, 23.749], [-0.736, 0.919, 23.745], [-4.014, 5.54, 24.489], [-1.837, 8.614, 24.488], [-6.916, 7.586, 24.489], [-4.736, 10.662, 24.49], [-1.11, 3.484, 24.483], [1.073, 6.565, 24.484], [-2.564, 4.513, 26.072], [-0.384, 7.59, 26.072], [-5.462, 6.561, 26.072], [-3.285, 9.636, 26.072], [0.343, 2.458, 26.076], [2.526, 5.539, 26.076], [-5.105, 3.999, 26.836], [-2.923, 7.074, 26.83], [-8.0, 6.045, 26.819], [-5.827, 9.122, 26.814], [-2.204, 1.954, 26.815], [-0.022, 5.026, 26.807], [-4.014, 5.535, 28.952], [-1.839, 8.613, 28.948], [-6.907, 7.591, 28.928], [-4.737, 10.649, 28.927], [-1.113, 3.496, 28.93], [1.061, 6.563, 28.924], [-3.65, 2.971, 28.961], [-1.462, 6.042, 28.961], [-6.562, 5.026, 28.966], [-4.385, 8.104, 28.965], [-0.744, 0.926, 28.943], [1.438, 3.996, 28.949]]}}, {"contact_face": "(010)", "contact_strains_percent": [3.5, -2.7], "area_angstrom2": 80.4, "formula": "Al18Ga22Hf36Sb39Si59", "electron_barrier_eV": 0.45, "hole_barrier_eV": 0.4, "interface_energy_J_per_m2": 0.74, "rough_electron_barriers_at_the_semiconductors_upper_and_lower_faces_from_the_field_in_its_middle_eV": [0.53, 0.36], "k_mesh": [4, 4, 1], "largest_force_eV_per_angstrom": 0.1, "relaxation_settled": true, "thickest_mixed_layer_angstrom": 0.0, "contact_atoms": 95, "contact_atoms_over_3.6_angstrom_from_the_semiconductors": 73, "structure_from_the_learned_potential": {"lattice_angstrom": [[4.358, 6.152, 0.0], [-8.716, 6.152, 0.0], [1.477, 2.188, 48.133]], "species": ["Hf", "Hf", "Hf", "Hf", "Hf", "Hf", "Si", "Si", "Si", "Si", "Si", "Si", "Si", "Si", "Si", "Si", "Si", "Si", "Hf", "Hf", "Hf", "Hf", "Hf", "Hf", "Sb", "Ga", "Ga", "Ga", "Ga", "Sb", "Sb", "Sb", "Al", "Sb", "Al", "Sb", "Al", "Sb", "Ga", "Ga", "Sb", "Sb", "Ga", "Sb", "Al", "Sb", "Al", "Sb", "Al", "Ga", "Sb", "Ga", "Sb", "Ga", "Sb", "Sb", "Al", "Sb", "Al", "Sb", "Al", "Ga", "Sb", "Ga", "Sb", "Ga", "Sb", "Sb", "Al", "Sb", "Al", "Sb", "Al", "Ga", "Sb", "Ga", "Sb", "Ga", "Sb", "Al", "Sb", "Sb", "Sb", "Al", "Al", "Sb", "Ga", "Sb", "Ga", "Ga", "Sb", "Al", "Sb", "Al", "Sb", "Sb", "Al", "Sb", "Ga", "Ga", "Ga", "Sb", "Sb", "Hf", "Hf", "Hf", "Hf", "Hf", "Hf", "Si", "Si", "Si", "Si", "Si", "Si", "Si", "Si", "Si", "Si", "Si", "Hf", "Hf", "Hf", "Hf", "Hf", "Hf", "Si", "Si", "Si", "Si", "Si", "Si", "Si", "Si", "Si", "Si", "Si", "Si", "Hf", "Hf", "Hf", "Hf", "Hf", "Hf", "Si", "Si", "Si", "Si", "Si", "Si", "Si", "Si", "Si", "Si", "Si", "Si", "Hf", "Hf", "Hf", "Hf", "Hf", "Hf", "Si", "Si", "Si", "Si", "Si", "Si", "Si", "Si", "Si", "Si", "Si", "Si"], "cartesian_positions_angstrom": [[-3.679, 3.002, -17.38], [-0.77, 0.96, -17.378], [-6.583, 5.061, -17.367], [-4.399, 8.137, -17.356], [1.417, 4.033, -17.356], [-1.5, 6.084, -17.35], [-4.05, 5.551, -16.546], [-4.768, 10.703, -16.536], [-1.099, 3.561, -16.54], [1.005, 6.55, -16.54], [-6.948, 7.633, -16.527], [-1.85, 8.656, -16.514], [-2.23, 1.983, -15.226], [-2.938, 7.082, -15.049], [-8.018, 6.074, -15.017], [-5.873, 9.193, -14.99], [-5.161, 4.049, -14.949], [-0.053, 5.056, -14.778], [-5.482, 6.624, -14.402], [-3.324, 9.651, -14.389], [-2.624, 4.487, -14.368], [2.515, 5.641, -14.353], [0.271, 2.445, -14.322], [-0.37, 7.659, -14.318], [-2.29, 2.047, -12.476], [1.581, 4.129, -12.29], [-1.112, 5.63, -12.285], [-4.251, 11.498, -12.251], [-3.869, 5.98, -12.15], [-2.308, 8.247, -12.019], [-6.841, 7.48, -11.951], [-0.066, 4.628, -9.899], [-2.217, 3.006, -9.902], [-4.276, 4.71, -9.809], [-6.528, 9.155, -9.81], [-4.394, 10.728, -9.678], [-2.112, 9.383, -9.673], [2.176, 7.705, -7.664], [0.017, 6.158, -7.641], [-4.324, 6.18, -7.614], [-2.141, 7.702, -7.622], [-6.561, 7.663, -7.611], [4.322, 6.169, -7.59], [-4.358, 4.62, -5.448], [-2.179, 9.228, -5.448], [-4.358, 10.772, -5.448], [2.179, 3.076, -5.448], [0.0, 4.62, -5.448], [-2.179, 3.076, -5.448], [-4.358, 6.152, -3.269], [-2.179, 7.684, -3.269], [4.358, 6.152, -3.269], [-6.537, 7.684, -3.269], [0.0, 6.152, -3.269], [2.179, 7.684, -3.269], [-4.358, 4.62, -1.09], [-2.179, 9.228, -1.09], [-4.358, 10.772, -1.09], [2.179, 3.076, -1.09], [0.0, 4.62, -1.09], [-2.179, 3.076, -1.09], [-4.358, 6.152, 1.09], [-2.179, 7.684, 1.09], [4.358, 6.152, 1.09], [-6.537, 7.684, 1.09], [0.0, 6.152, 1.09], [2.179, 7.684, 1.09], [-4.358, 4.62, 3.269], [-2.179, 9.228, 3.269], [-4.358, 10.772, 3.269], [2.179, 3.076, 3.269], [0.0, 4.62, 3.269], [-2.179, 3.076, 3.269], [-4.358, 6.152, 5.448], [-2.179, 7.684, 5.448], [4.358, 6.152, 5.448], [-6.537, 7.684, 5.448], [0.0, 6.152, 5.448], [2.179, 7.684, 5.448], [-6.53, 9.238, 7.587], [-4.369, 10.78, 7.612], [-4.373, 4.561, 7.625], [0.021, 4.633, 7.64], [-2.215, 9.204, 7.631], [-2.158, 3.072, 7.664], [-6.529, 7.654, 9.712], [-0.01, 0.036, 9.767], [-2.228, 7.576, 9.755], [0.052, 6.239, 9.778], [-4.415, 6.05, 9.831], [-2.142, 1.636, 9.946], [2.178, 3.153, 11.766], [-4.31, 10.712, 11.835], [-2.247, 9.037, 11.943], [0.048, 4.756, 11.96], [-4.466, 4.499, 12.043], [-2.118, 3.198, 12.202], [-6.721, 7.912, 13.991], [-4.014, 11.88, 14.208], [-5.621, 5.261, 14.356], [1.144, 5.349, 14.371], [-2.472, 7.868, 14.446], [-1.896, 2.624, 14.819], [-2.184, 5.27, 16.236], [0.691, 3.12, 16.291], [-0.047, 8.256, 16.301], [2.868, 6.222, 16.317], [-5.022, 7.304, 16.338], [-2.911, 10.281, 16.373], [-4.678, 4.672, 16.879], [-5.478, 9.831, 16.908], [0.32, 5.711, 16.982], [-7.668, 6.742, 17.005], [-2.526, 7.748, 17.188], [-0.83, 4.105, 18.316], [1.468, 7.322, 18.35], [-6.552, 8.301, 18.469], [-4.401, 11.339, 18.5], [-1.432, 9.312, 18.533], [-3.641, 6.182, 18.536], [-0.381, 1.611, 19.287], [1.745, 4.71, 19.288], [-6.188, 5.716, 19.295], [-3.285, 3.656, 19.314], [-1.071, 6.702, 19.326], [-4.017, 8.782, 19.332], [-0.012, 8.272, 21.385], [2.884, 6.227, 21.37], [-2.922, 10.324, 21.38], [-2.197, 5.187, 21.386], [0.7, 3.145, 21.371], [-5.104, 7.246, 21.383], [-2.55, 7.754, 21.426], [0.35, 5.706, 21.43], [-5.482, 9.823, 21.412], [-4.737, 4.683, 21.422], [-1.831, 2.632, 21.414], [-7.646, 6.739, 21.404], [-1.473, 9.298, 23.505], [1.437, 7.247, 23.509], [-4.378, 11.349, 23.496], [-3.653, 6.22, 23.506], [-0.746, 4.165, 23.512], [-6.558, 8.272, 23.499], [-1.11, 6.731, 24.277], [1.796, 4.68, 24.276], [-4.018, 8.784, 24.274], [-3.29, 3.656, 24.278], [-0.381, 1.603, 24.276], [-6.197, 5.709, 24.279], [-0.023, 8.272, 25.796], [2.886, 6.22, 25.796], [-2.929, 10.323, 25.796], [-2.202, 5.196, 25.799], [0.707, 3.144, 25.798], [-5.106, 7.248, 25.797], [0.344, 5.71, 26.572], [-5.467, 9.811, 26.575], [-2.563, 7.761, 26.575], [-1.838, 2.63, 26.572], [-7.648, 6.733, 26.575], [-4.745, 4.682, 26.574], [1.434, 7.246, 28.658], [-4.378, 11.351, 28.664], [-1.47, 9.296, 28.667], [-0.746, 4.17, 28.652], [-6.554, 8.273, 28.658], [-3.654, 6.222, 28.654], [-1.106, 6.735, 28.693], [1.799, 4.688, 28.693], [-4.012, 8.79, 28.697], [-3.289, 3.655, 28.691], [-0.383, 1.61, 28.692], [-6.193, 5.709, 28.696]]}, "structure_relaxed_in_r2scan": {"lattice_angstrom": [[4.358, 6.152, 0.0], [-8.716, 6.152, 0.0], [1.464, 2.176, 48.176]], "species": ["Hf", "Hf", "Hf", "Hf", "Hf", "Hf", "Si", "Si", "Si", "Si", "Si", "Si", "Si", "Si", "Si", "Si", "Si", "Si", "Hf", "Hf", "Hf", "Hf", "Hf", "Hf", "Sb", "Ga", "Ga", "Ga", "Ga", "Sb", "Sb", "Sb", "Al", "Sb", "Al", "Sb", "Al", "Sb", "Ga", "Ga", "Sb", "Sb", "Ga", "Sb", "Al", "Sb", "Al", "Sb", "Al", "Ga", "Sb", "Ga", "Sb", "Ga", "Sb", "Sb", "Al", "Sb", "Al", "Sb", "Al", "Ga", "Sb", "Ga", "Sb", "Ga", "Sb", "Sb", "Al", "Sb", "Al", "Sb", "Al", "Ga", "Sb", "Ga", "Sb", "Ga", "Sb", "Al", "Sb", "Sb", "Sb", "Al", "Al", "Sb", "Ga", "Sb", "Ga", "Ga", "Sb", "Al", "Sb", "Al", "Sb", "Sb", "Al", "Sb", "Ga", "Ga", "Ga", "Sb", "Sb", "Hf", "Hf", "Hf", "Hf", "Hf", "Hf", "Si", "Si", "Si", "Si", "Si", "Si", "Si", "Si", "Si", "Si", "Si", "Hf", "Hf", "Hf", "Hf", "Hf", "Hf", "Si", "Si", "Si", "Si", "Si", "Si", "Si", "Si", "Si", "Si", "Si", "Si", "Hf", "Hf", "Hf", "Hf", "Hf", "Hf", "Si", "Si", "Si", "Si", "Si", "Si", "Si", "Si", "Si", "Si", "Si", "Si", "Hf", "Hf", "Hf", "Hf", "Hf", "Hf", "Si", "Si", "Si", "Si", "Si", "Si", "Si", "Si", "Si", "Si", "Si", "Si"], "cartesian_positions_angstrom": [[-3.661, 3.003, -17.385], [-0.751, 0.971, -17.391], [-6.567, 5.068, -17.38], [-4.388, 8.152, -17.367], [1.436, 4.038, -17.37], [-1.491, 6.089, -17.368], [-4.036, 5.567, -16.563], [-4.748, 10.728, -16.535], [-1.087, 3.574, -16.581], [1.025, 6.548, -16.591], [-6.929, 7.634, -16.52], [-1.838, 8.661, -16.549], [-2.216, 1.985, -15.238], [-2.929, 7.091, -15.051], [-8.003, 6.071, -14.952], [-5.855, 9.195, -14.977], [-5.14, 4.06, -14.986], [-0.038, 5.058, -14.763], [-5.462, 6.626, -14.361], [-3.288, 9.655, -14.378], [-2.597, 4.493, -14.353], [2.508, 5.644, -14.336], [0.281, 2.46, -14.314], [-0.367, 7.649, -14.316], [-2.31, 2.05, -12.504], [1.57, 4.113, -12.322], [-1.193, 5.738, -12.285], [-4.295, 11.336, -12.241], [-3.848, 5.937, -12.141], [-2.304, 8.298, -12.005], [-6.931, 7.453, -11.936], [-0.08, 4.651, -9.942], [-2.215, 3.021, -9.897], [-4.29, 4.722, -9.792], [-6.573, 9.116, -9.802], [-4.417, 10.682, -9.663], [-2.109, 9.373, -9.638], [2.168, 7.695, -7.661], [0.02, 6.139, -7.648], [-4.32, 6.18, -7.602], [-2.134, 7.683, -7.6], [-6.561, 7.649, -7.596], [4.316, 6.164, -7.594], [-4.358, 4.62, -5.448], [-2.179, 9.228, -5.448], [-4.358, 10.772, -5.448], [2.179, 3.076, -5.448], [0.0, 4.62, -5.448], [-2.179, 3.076, -5.448], [-4.358, 6.152, -3.269], [-2.179, 7.684, -3.269], [4.358, 6.152, -3.269], [-6.537, 7.684, -3.269], [0.0, 6.152, -3.269], [2.179, 7.684, -3.269], [-4.358, 4.62, -1.09], [-2.179, 9.228, -1.09], [-4.358, 10.772, -1.09], [2.179, 3.076, -1.09], [0.0, 4.62, -1.09], [-2.179, 3.076, -1.09], [-4.358, 6.152, 1.09], [-2.179, 7.684, 1.09], [4.358, 6.152, 1.09], [-6.537, 7.684, 1.09], [0.0, 6.152, 1.09], [2.179, 7.684, 1.09], [-4.358, 4.62, 3.269], [-2.179, 9.228, 3.269], [-4.358, 10.772, 3.269], [2.179, 3.076, 3.269], [0.0, 4.62, 3.269], [-2.179, 3.076, 3.269], [-4.358, 6.152, 5.448], [-2.179, 7.684, 5.448], [4.358, 6.152, 5.448], [-6.537, 7.684, 5.448], [0.0, 6.152, 5.448], [2.179, 7.684, 5.448], [-6.538, 9.239, 7.585], [-4.377, 10.786, 7.601], [-4.379, 4.573, 7.624], [0.019, 4.648, 7.637], [-2.22, 9.207, 7.637], [-2.162, 3.081, 7.668], [-6.539, 7.639, 9.693], [-0.027, 0.038, 9.746], [-2.235, 7.564, 9.748], [0.057, 6.246, 9.771], [-4.426, 6.044, 9.833], [-2.15, 1.649, 9.944], [2.147, 3.149, 11.723], [-4.333, 10.692, 11.787], [-2.236, 9.04, 11.923], [0.052, 4.793, 11.969], [-4.488, 4.524, 12.057], [-2.115, 3.22, 12.211], [-6.754, 7.952, 13.962], [-4.121, 11.875, 14.139], [-5.773, 5.365, 14.284], [1.275, 5.191, 14.345], [-2.494, 7.855, 14.477], [-1.889, 2.653, 14.838], [-2.159, 5.272, 16.276], [0.709, 3.124, 16.282], [-0.032, 8.237, 16.298], [2.88, 6.237, 16.298], [-5.022, 7.278, 16.309], [-2.87, 10.299, 16.342], [-4.649, 4.654, 16.951], [-5.444, 9.83, 16.868], [0.341, 5.712, 16.978], [-7.664, 6.751, 17.014], [-2.552, 7.769, 17.207], [-0.819, 4.079, 18.289], [1.495, 7.344, 18.323], [-6.53, 8.299, 18.472], [-4.388, 11.332, 18.488], [-1.437, 9.314, 18.561], [-3.654, 6.192, 18.572], [-0.367, 1.604, 19.297], [1.778, 4.696, 19.264], [-6.183, 5.709, 19.282], [-3.286, 3.662, 19.317], [-1.074, 6.707, 19.31], [-4.011, 8.786, 19.314], [-0.01, 8.259, 21.386], [2.882, 6.224, 21.369], [-2.921, 10.327, 21.386], [-2.186, 5.193, 21.385], [0.704, 3.15, 21.367], [-5.1, 7.244, 21.388], [-2.54, 7.747, 21.423], [0.355, 5.695, 21.416], [-5.474, 9.817, 21.408], [-4.736, 4.68, 21.417], [-1.829, 2.634, 21.409], [-7.65, 6.734, 21.404], [-1.471, 9.296, 23.506], [1.439, 7.244, 23.51], [-4.375, 11.348, 23.496], [-3.649, 6.219, 23.506], [-0.743, 4.165, 23.508], [-6.558, 8.269, 23.498], [-1.106, 6.731, 24.285], [1.799, 4.679, 24.282], [-4.015, 8.783, 24.289], [-3.285, 3.656, 24.288], [-0.378, 1.604, 24.285], [-6.193, 5.707, 24.296], [-0.017, 8.268, 25.8], [2.887, 6.219, 25.794], [-2.925, 10.319, 25.803], [-2.196, 5.193, 25.802], [0.709, 3.143, 25.801], [-5.103, 7.246, 25.805], [0.346, 5.707, 26.591], [-5.463, 9.809, 26.588], [-2.559, 7.758, 26.594], [-1.834, 2.631, 26.591], [-7.649, 6.73, 26.59], [-4.741, 4.676, 26.588], [1.437, 7.242, 28.68], [-4.383, 11.348, 28.686], [-1.471, 9.293, 28.687], [-0.743, 4.167, 28.669], [-6.556, 8.272, 28.68], [-3.652, 6.219, 28.684], [-1.098, 6.725, 28.71], [1.798, 4.683, 28.71], [-4.015, 8.789, 28.717], [-3.289, 3.651, 28.71], [-0.386, 1.608, 28.709], [-6.19, 5.703, 28.718]]}}, {"contact_face": "(110)", "contact_strains_percent": [0.3, -2.4], "area_angstrom2": 80.4, "formula": "Al18Ga21Hf25Sb40Si40", "electron_barrier_eV": 0.36, "hole_barrier_eV": 0.49, "interface_energy_J_per_m2": 0.91, "rough_electron_barriers_at_the_semiconductors_upper_and_lower_faces_from_the_field_in_its_middle_eV": [0.31, 0.41], "k_mesh": [4, 4, 1], "largest_force_eV_per_angstrom": 0.107, "relaxation_settled": true, "thickest_mixed_layer_angstrom": 1.0, "contact_atoms": 65, "contact_atoms_over_3.6_angstrom_from_the_semiconductors": 43, "structure_from_the_learned_potential": {"lattice_angstrom": [[4.358, 6.152, 0.0], [-8.716, 6.152, 0.0], [-0.134, -2.605, 41.785]], "species": ["Si", "Si", "Si", "Si", "Si", "Si", "Si", "Si", "Si", "Hf", "Hf", "Hf", "Hf", "Hf", "Hf", "Si", "Si", "Ga", "Ga", "Hf", "Ga", "Sb", "Sb", "Sb", "Sb", "Sb", "Sb", "Al", "Al", "Al", "Ga", "Ga", "Sb", "Ga", "Sb", "Sb", "Sb", "Al", "Sb", "Al", "Sb", "Al", "Ga", "Sb", "Ga", "Sb", "Ga", "Sb", "Sb", "Al", "Sb", "Al", "Sb", "Al", "Ga", "Sb", "Ga", "Sb", "Ga", "Sb", "Sb", "Al", "Sb", "Al", "Sb", "Al", "Ga", "Sb", "Ga", "Sb", "Ga", "Sb", "Al", "Sb", "Al", "Sb", "Al", "Sb", "Ga", "Sb", "Sb", "Ga", "Ga", "Sb", "Al", "Sb", "Sb", "Al", "Al", "Sb", "Sb", "Sb", "Ga", "Sb", "Ga", "Ga", "Sb", "Si", "Si", "Hf", "Hf", "Hf", "Hf", "Hf", "Hf", "Si", "Si", "Si", "Si", "Si", "Si", "Si", "Si", "Si", "Si", "Si", "Si", "Hf", "Hf", "Hf", "Hf", "Hf", "Hf", "Si", "Si", "Si", "Si", "Si", "Si", "Si", "Si", "Si", "Si", "Si", "Si", "Hf", "Hf", "Hf", "Hf", "Hf", "Hf", "Si", "Si", "Si"], "cartesian_positions_angstrom": [[-6.29, 5.004, -16.334], [-3.371, 2.907, -16.329], [-0.475, 0.896, -16.3], [-4.251, 10.918, -15.963], [-1.352, 8.874, -15.941], [1.523, 6.785, -15.919], [-4.475, 7.68, -15.32], [1.397, 3.525, -15.237], [-1.46, 5.583, -15.186], [-4.136, 4.926, -14.858], [-1.253, 2.889, -14.75], [-7.039, 6.983, -14.738], [2.913, 5.648, -14.047], [-2.902, 9.712, -14.013], [-0.038, 7.678, -13.979], [-2.855, 7.009, -13.749], [-5.55, 9.132, -13.652], [0.389, 4.863, -13.326], [-5.262, 5.017, -12.396], [-2.164, 4.804, -12.357], [-3.688, 11.853, -12.214], [-2.084, 1.7, -12.17], [-6.182, 7.585, -11.718], [-1.719, 7.738, -11.637], [-0.081, 4.674, -10.002], [-4.231, 4.598, -9.857], [-4.331, 10.855, -9.802], [2.134, 3.202, -9.789], [-2.082, 2.931, -9.77], [-2.165, 9.347, -9.583], [-0.036, 6.064, -7.699], [-4.35, 6.181, -7.65], [-6.527, 7.737, -7.65], [-8.688, 6.184, -7.605], [2.15, 7.608, -7.594], [-2.153, 7.656, -7.561], [-4.358, 4.62, -5.448], [-2.179, 9.228, -5.448], [-4.358, 10.772, -5.448], [2.179, 3.076, -5.448], [0.0, 4.62, -5.448], [-2.179, 3.076, -5.448], [-4.358, 6.152, -3.269], [-2.179, 7.684, -3.269], [4.358, 6.152, -3.269], [-6.537, 7.684, -3.269], [0.0, 6.152, -3.269], [2.179, 7.684, -3.269], [-4.358, 4.62, -1.09], [-2.179, 9.228, -1.09], [-4.358, 10.772, -1.09], [2.179, 3.076, -1.09], [0.0, 4.62, -1.09], [-2.179, 3.076, -1.09], [-4.358, 6.152, 1.09], [-2.179, 7.684, 1.09], [4.358, 6.152, 1.09], [-6.537, 7.684, 1.09], [0.0, 6.152, 1.09], [2.179, 7.684, 1.09], [-4.358, 4.62, 3.269], [-2.179, 9.228, 3.269], [-4.358, 10.772, 3.269], [2.179, 3.076, 3.269], [0.0, 4.62, 3.269], [-2.179, 3.076, 3.269], [-4.358, 6.152, 5.448], [-2.179, 7.684, 5.448], [4.358, 6.152, 5.448], [-6.537, 7.684, 5.448], [0.0, 6.152, 5.448], [2.179, 7.684, 5.448], [-2.18, 9.257, 7.584], [-0.014, 4.56, 7.595], [-2.211, 3.055, 7.62], [-4.359, 10.774, 7.632], [-6.526, 9.211, 7.642], [-4.363, 4.642, 7.674], [-0.061, 6.138, 9.713], [2.162, 7.592, 9.75], [-2.183, 7.732, 9.754], [-4.317, 12.269, 9.841], [-4.36, 6.194, 9.873], [-6.543, 7.735, 9.885], [-2.286, 3.11, 11.792], [-0.092, 4.638, 11.978], [-4.245, 10.74, 12.043], [-2.072, 9.146, 12.016], [2.172, 3.194, 12.037], [-4.379, 4.698, 12.114], [-1.481, 6.922, 13.542], [-1.987, 1.649, 14.035], [-8.54, 6.245, 14.125], [-6.565, 8.092, 14.427], [-3.841, 5.751, 14.558], [-0.752, 4.002, 14.702], [-1.866, 9.183, 15.446], [1.071, 6.777, 15.998], [-4.694, 10.938, 16.004], [-1.542, 6.212, 16.354], [-4.436, 8.232, 16.393], [1.412, 4.132, 16.412], [-1.785, 2.779, 17.074], [-7.6, 6.885, 17.093], [-4.662, 4.849, 17.125], [-0.05, 8.307, 17.545], [2.854, 6.23, 17.578], [-2.977, 10.385, 17.644], [-0.201, 4.998, 18.295], [-3.11, 7.049, 18.299], [-6.01, 9.098, 18.316], [0.356, 2.718, 18.636], [-5.463, 6.823, 18.651], [-2.535, 4.766, 18.656], [1.673, 7.675, 19.378], [-1.218, 9.718, 19.396], [-4.129, 11.772, 19.422], [1.935, 4.948, 19.904], [-0.966, 7.002, 19.885], [-3.87, 9.044, 19.905], [-1.238, 3.535, 20.648], [-4.149, 5.587, 20.641], [-7.059, 7.641, 20.65], [-0.993, 0.833, 21.171], [-3.883, 2.877, 21.162], [-6.791, 4.93, 21.173], [0.331, 5.764, 21.865], [-2.571, 7.809, 21.868], [-5.481, 9.857, 21.867], [0.905, 3.494, 22.246], [-2.001, 5.54, 22.24], [-4.91, 7.588, 22.244], [-2.146, 2.254, 22.958], [-5.056, 4.302, 22.953], [-7.978, 6.363, 22.951], [2.468, 5.688, 23.472], [-0.436, 7.747, 23.475], [-3.355, 9.795, 23.47], [-0.705, 4.289, 24.21], [-3.622, 6.33, 24.209], [-6.529, 8.385, 24.219], [-0.472, 1.573, 24.748], [-3.328, 3.619, 24.728], [-6.308, 5.678, 24.705]]}, "structure_relaxed_in_r2scan": {"lattice_angstrom": [[4.358, 6.152, 0.0], [-8.716, 6.152, 0.0], [-0.159, -2.643, 41.782]], "species": ["Si", "Si", "Si", "Si", "Si", "Si", "Si", "Si", "Si", "Hf", "Hf", "Hf", "Hf", "Hf", "Hf", "Si", "Si", "Ga", "Ga", "Hf", "Ga", "Sb", "Sb", "Sb", "Sb", "Sb", "Sb", "Al", "Al", "Al", "Ga", "Ga", "Sb", "Ga", "Sb", "Sb", "Sb", "Al", "Sb", "Al", "Sb", "Al", "Ga", "Sb", "Ga", "Sb", "Ga", "Sb", "Sb", "Al", "Sb", "Al", "Sb", "Al", "Ga", "Sb", "Ga", "Sb", "Ga", "Sb", "Sb", "Al", "Sb", "Al", "Sb", "Al", "Ga", "Sb", "Ga", "Sb", "Ga", "Sb", "Al", "Sb", "Al", "Sb", "Al", "Sb", "Ga", "Sb", "Sb", "Ga", "Ga", "Sb", "Al", "Sb", "Sb", "Al", "Al", "Sb", "Sb", "Sb", "Ga", "Sb", "Ga", "Ga", "Sb", "Si", "Si", "Hf", "Hf", "Hf", "Hf", "Hf", "Hf", "Si", "Si", "Si", "Si", "Si", "Si", "Si", "Si", "Si", "Si", "Si", "Si", "Hf", "Hf", "Hf", "Hf", "Hf", "Hf", "Si", "Si", "Si", "Si", "Si", "Si", "Si", "Si", "Si", "Si", "Si", "Si", "Hf", "Hf", "Hf", "Hf", "Hf", "Hf", "Si", "Si", "Si"], "cartesian_positions_angstrom": [[-6.281, 5.007, -16.324], [-3.371, 2.912, -16.336], [-0.483, 0.904, -16.286], [-4.244, 10.939, -15.938], [-1.334, 8.897, -15.938], [1.522, 6.785, -15.887], [-4.461, 7.673, -15.284], [1.387, 3.546, -15.19], [-1.433, 5.611, -15.188], [-4.119, 4.95, -14.853], [-1.265, 2.928, -14.779], [-7.025, 7.002, -14.766], [2.908, 5.644, -13.996], [-2.905, 9.702, -14.013], [-0.047, 7.682, -13.974], [-2.799, 7.031, -13.74], [-5.557, 9.117, -13.635], [0.326, 4.884, -13.352], [-5.301, 4.806, -12.392], [-2.218, 4.79, -12.336], [-3.584, 11.799, -12.192], [-2.022, 1.741, -12.194], [-6.087, 7.53, -11.715], [-1.659, 7.676, -11.564], [-0.084, 4.705, -10.006], [-4.241, 4.578, -9.846], [-4.36, 10.856, -9.792], [2.111, 3.183, -9.837], [-2.067, 2.942, -9.764], [-2.192, 9.339, -9.587], [-0.055, 6.061, -7.696], [-4.376, 6.182, -7.649], [-6.547, 7.742, -7.653], [-8.703, 6.182, -7.604], [2.136, 7.608, -7.588], [-2.177, 7.651, -7.553], [-4.358, 4.62, -5.448], [-2.179, 9.228, -5.448], [-4.358, 10.772, -5.448], [2.179, 3.076, -5.448], [0.0, 4.62, -5.448], [-2.179, 3.076, -5.448], [-4.358, 6.152, -3.269], [-2.179, 7.684, -3.269], [4.358, 6.152, -3.269], [-6.537, 7.684, -3.269], [0.0, 6.152, -3.269], [2.179, 7.684, -3.269], [-4.358, 4.62, -1.09], [-2.179, 9.228, -1.09], [-4.358, 10.772, -1.09], [2.179, 3.076, -1.09], [0.0, 4.62, -1.09], [-2.179, 3.076, -1.09], [-4.358, 6.152, 1.09], [-2.179, 7.684, 1.09], [4.358, 6.152, 1.09], [-6.537, 7.684, 1.09], [0.0, 6.152, 1.09], [2.179, 7.684, 1.09], [-4.358, 4.62, 3.269], [-2.179, 9.228, 3.269], [-4.358, 10.772, 3.269], [2.179, 3.076, 3.269], [0.0, 4.62, 3.269], [-2.179, 3.076, 3.269], [-4.358, 6.152, 5.448], [-2.179, 7.684, 5.448], [4.358, 6.152, 5.448], [-6.537, 7.684, 5.448], [0.0, 6.152, 5.448], [2.179, 7.684, 5.448], [-2.17, 9.254, 7.603], [-0.006, 4.594, 7.599], [-2.192, 3.065, 7.619], [-4.351, 10.786, 7.632], [-6.528, 9.22, 7.649], [-4.349, 4.652, 7.67], [-0.054, 6.14, 9.744], [2.165, 7.601, 9.744], [-2.166, 7.751, 9.791], [-4.311, 12.289, 9.831], [-4.332, 6.201, 9.869], [-6.518, 7.724, 9.88], [-2.278, 3.104, 11.796], [-0.088, 4.611, 11.948], [-4.271, 10.766, 12.032], [-2.1, 9.181, 12.081], [2.171, 3.177, 12.049], [-4.365, 4.704, 12.107], [-1.47, 6.922, 13.51], [-1.96, 1.681, 14.059], [-8.551, 6.255, 14.122], [-6.595, 8.086, 14.443], [-3.784, 5.694, 14.551], [-0.783, 4.048, 14.712], [-1.856, 9.19, 15.412], [1.079, 6.797, 15.99], [-4.695, 10.946, 15.983], [-1.536, 6.242, 16.33], [-4.424, 8.265, 16.349], [1.424, 4.155, 16.39], [-1.794, 2.775, 17.092], [-7.593, 6.878, 17.111], [-4.653, 4.857, 17.115], [-0.064, 8.309, 17.511], [2.852, 6.236, 17.563], [-2.969, 10.389, 17.626], [-0.207, 4.998, 18.267], [-3.108, 7.064, 18.268], [-6.014, 9.08, 18.292], [0.359, 2.727, 18.63], [-5.451, 6.818, 18.648], [-2.532, 4.79, 18.64], [1.666, 7.675, 19.368], [-1.223, 9.706, 19.362], [-4.13, 11.771, 19.402], [1.937, 4.942, 19.879], [-0.97, 7.001, 19.876], [-3.87, 9.044, 19.888], [-1.243, 3.534, 20.636], [-4.153, 5.581, 20.63], [-7.053, 7.639, 20.642], [-0.999, 0.822, 21.164], [-3.887, 2.874, 21.165], [-6.8, 4.924, 21.168], [0.321, 5.738, 21.856], [-2.586, 7.794, 21.86], [-5.497, 9.84, 21.86], [0.894, 3.475, 22.25], [-2.006, 5.532, 22.241], [-4.922, 7.574, 22.251], [-2.15, 2.244, 22.951], [-5.07, 4.3, 22.955], [-7.974, 6.344, 22.947], [2.47, 5.68, 23.47], [-0.449, 7.734, 23.464], [-3.369, 9.781, 23.475], [-0.714, 4.279, 24.21], [-3.626, 6.319, 24.224], [-6.54, 8.373, 24.233], [-0.468, 1.557, 24.748], [-3.348, 3.605, 24.735], [-6.321, 5.658, 24.721]]}}], "notes_on_the_results": {"notes": ["the search could add or remove atoms at the chemical potentials given, as if from a reservoir, and the interface energy includes what that gained; had the two crystals been their only source, with pure elements left over or the alloy's proportions shifted, the same cells would give 1.31 J/m², or less if those elements reacted in turn"]}, "run_times": ["structure search with the learned potential PET-MAD, 4 runs (104 to 176 atoms): 508 to 1,663 s each on 16 vCPUs (AMD EPYC, Intel Xeon).", "r²SCAN relaxation in our DFT code, 3 runs (144 to 176 atoms): 203 to 758 s each on 16 vCPUs (AMD EPYC, Intel Xeon).", "r²SCAN single point in our DFT code (176 atoms): 856 s on 60 vCPUs (AMD EPYC).", "r²SCAN single point in our DFT code (174 atoms): 467 s on 60 vCPUs (AMD EPYC).", "r²SCAN single point in our DFT code (144 atoms): 444 s on 16 vCPUs (AMD EPYC)."]}